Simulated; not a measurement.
{"formula": "Mo12Al3Si", "space_group": "Pmmm", "property": "plasma frequency and Fermi velocity", "method": {"name": "r²SCAN", "program": "The DFT code and BoltzTraP2 26.3.1", "known_error": "In our tests on 28 metals, its plasma frequencies missed the measured ones by 13% in the median and were mostly too high, most of all in the magnets Fe and FeSn, at 1.7 and 2.6 times the measured."}, "notes": ["BoltzTraP2 interpolated the bands from 2555 irreducible k-points. The sums over the Fermi surface are at 300 K, without spin–orbit coupling. The plasma frequency is Drude's, unscreened. All electrons are taken to have one mean free path λ, which isn't calculated. Correlations that make electrons heavier are left out."], "structure": {"cell": {"a": 4.932, "b": 4.932, "c": 9.86}, "sites": [["Mo", "2i", 0.2505, 0, 0], ["Mo", "2j", 0.2513, 0, 0.5], ["Mo", "2r", 0, 0.5, 0.1248], ["Mo", "2r", 0, 0.5, 0.3761], ["Mo", "4v", 0.5, 0.2508, 0.2523], ["Al", "1f", 0.5, 0.5, 0], ["Al", "2q", 0, 0, 0.25], ["Si", "1h", 0.5, 0.5, 0.5]], "relaxed_in": "r²SCAN", "starting_structure": "a calculated one from the Materials Project"}, "values": {"plasma_frequency_eV": 4.31, "rms_fermi_velocity_1e5_m_per_s": 4.59, "resistivity_times_mean_free_path_1e-16_ohm_m2": 13.0, "lowest_plasma_frequency_eV": 3.95, "highest_plasma_frequency_eV": 4.48, "resistivity_times_mean_free_path_along_best_axis_1e-16_ohm_m2": 11.9, "resistivity_times_mean_free_path_along_worst_axis_1e-16_ohm_m2": 15.5}, "ground_state": {"method": "r²SCAN", "program": "dft", "energy_above_hull_meV_per_atom": 1, "magnetic_order": "none"}, "notes_on_the_results": {"notes": ["The plasma frequency is 4.48 eV along a, 4.47 along b and 3.95 along c, with a root mean square of 4.31. On their own k-mesh, these sums have 0.50 states per eV and atom at the Fermi level.", "The resistivity times λ is 11.9 × 10⁻¹⁶ Ω m² along a, 12.0 along b and 15.5 along c, with a harmonic mean of 13.0."]}, "run_times": {"this_property": ["r²SCAN single point with band energies, 12 runs (16 atoms, 180 k-points): from 11 s (bands at 64 k-points) to 40 s (bands at 851 k-points) on 16 vCPUs (AMD EPYC), summing to 5.0 min.", "BoltzTraP2, band interpolation and Boltzmann transport, 5 runs (16 atoms, 10 bands): from 4 s (64 irreducible k-points) to 41 s (2,555 irreducible k-points) on 4 vCPUs (AMD EPYC), summing to 63 s.", "Together these used 84 vCPU-minutes."]}}